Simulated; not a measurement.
{"material": "amorphous SiO₂/largely crystalline HfO₂ with an oxide layer of 75% Li and 25% W", "family": "dipole layers between amorphous silica and largely crystalline hafnia", "design": {"dopant": "Li", "codopant": "W", "share": 25}, "added_cations_1e14_per_cm2": {"Li": 5.44, "W": 1.81}, "method": "Learned potentials made this structure. NEP89 quenched the two films, and PET-MAD relaxed them, and then, with every mass set to 25 u, melted the middle of the stack at 5000 K, held it at 3200 K for 4.5 ps, cooled it to 1400 K in 9 ps and then to 100 K, and relaxed it. r²SCAN at 500 eV (PAW, Γ point, dipole correction) then relaxed it for up to 12 steps, towards 0.12 eV/Å. Atoms tagged 0 stayed where the potentials put them, and those tagged 2 moved as one body. The undoped stacks' and crystalline oxides' values were calculated beforehand in the DFT code, with the same PAW files. A threshold shift is the vacuum step of a blank, which is the same stack with a layer of HfO₂, less this stack's.", "check_against_measurements": "This method missed its check: for six elements, differences between mean shifts were 0.32 V off, where 0.25 was allowed and predicting no change gives 0.44. That supports a large change's direction, and not its size. The other quantities are unchecked. No measured shift was compared for Li. No measured shift was compared for W.", "limits": "There is no silicon channel, gate metal or fixed charge, and the layer was put at the interface by hand. The potentials have no explicit long-range electrostatics. PET-MAD's energies favour large dipoles more than r²SCAN's do, so it probably exaggerates differences between layers. The slab's free faces can set its gap. The melt's height is fixed by an assumed volume for each oxide, which the added thickness mostly repeats.", "note": "This is one small glass. Its step scatters from glass to glass by 0.6 to 1.2 V, depending on the layer, so only the mean of many is a prediction. A state's shares are as the DFT code divides it among the atoms, and another division would give other shares.", "zero_of_the_shifts": "The blank only adds HfO₂ to HfO₂, which should shift nothing, yet its vacuum step lies 0.26 ± 0.05 V from that of the stack with no layer, for an unknown cause. So the zero of these shifts is unsure by about that much, and those from the blank were mostly more negative than the measured ones.", "threshold_shift_of_all_cells_V": {"mean": -0.741, "standard_error": 0.079, "cells": 127, "mean_from_the_stack_with_no_layer": -0.474}, "r2SCAN": {"vacuum_step_hafnia_less_silica_eV": 0.654, "slab_gap_eV": 3.14, "highest_filled_state_shares": {"Si": 0.0, "O": 0.94, "Hf": 0.04, "Li": 0.01, "W": 0.01}, "lowest_empty_state_shares": {"Si": 0.01, "O": 0.41, "Hf": 0.02, "Li": 0.02, "W": 0.54}, "threshold_shift_V": -2.27, "largest_force_left_eV_per_angstrom": 0.643, "dopants": {"Li": {"effective_coordination_number": 3.46, "oxygen_bond_angstrom": 1.932, "share_of_its_oxygens_on_Si": 0.3, "share_of_its_oxygens_on_Hf": 0.55}, "W": {"effective_coordination_number": 4.35, "oxygen_bond_angstrom": 1.82, "share_of_its_oxygens_on_Si": 0.2, "share_of_its_oxygens_on_Hf": 0.4}}, "Si_O_Si_bridges": 45, "oxygens_on_one_Si": 6, "O_O_bonds": 0}, "structure_from_the_learned_potentials": {"cell_angstrom": [10.5, 10.5, 28.0], "elements": "Si O Si O O O O O O Si O O O O Si Si O Si O Si O O O O Si O Si Si O O Si O O Si Si Si O O O Si O Si O O O Si Si Si Si O O O O O O O O O O O Si Si O O Si O O Si O O O O Hf O O O O O O O O O O O Hf Hf Hf O Hf O O O O O Hf Hf O O Hf O Hf O O O Hf O O O O Hf Hf O O Hf O O O O Hf Hf O O Hf Hf O O Hf O O Hf O O O Hf Hf O O O Hf O Hf O Hf O Li O Li O O Li O Li O W Li O Li W O O O", "tags": "11101010110010101110000110000110000010011010110111100110111000100001110011112122211211121222111221212222121122212221211121121112211112211221222211111111111111111", "positions_angstrom": [[5.235, 9.395, 11.586], [10.126, 1.186, 10.225], [2.388, 8.83, 11.539], [9.895, 1.526, 6.231], [8.088, 2.411, 14.508], [2.95, 8.216, 5.509], [3.877, 8.779, 12.245], [3.954, 6.67, 8.934], [6.052, 2.559, 12.588], [8.528, 1.518, 10.487], [7.539, 0.433, 5.463], [5.524, 9.154, 5.434], [1.527, 7.39, 11.727], [8.316, 4.594, 7.875], [7.078, 7.937, 13.455], [4.426, 3.384, 8.757], [3.461, 2.098, 12.543], [7.302, 4.206, 9.073], [1.844, 2.45, 10.562], [0.412, 2.685, 6.774], [1.203, 8.597, 7.42], [1.874, 0.763, 8.399], [1.94, 2.366, 6.358], [7.372, 5.348, 10.263], [8.302, 5.546, 11.65], [10.326, 4.081, 6.209], [7.068, 9.426, 5.904], [8.041, 10.284, 8.504], [0.317, 2.795, 8.403], [5.366, 8.504, 10.172], [1.978, 2.709, 12.179], [9.375, 7.399, 7.455], [2.1, 6.208, 7.003], [9.219, 7.242, 5.837], [4.06, 9.236, 6.164], [2.875, 1.327, 7.209], [8.443, 1.605, 12.098], [3.12, 4.274, 8.429], [8.546, 5.795, 5.512], [7.621, 2.731, 12.984], [6.529, 9.144, 12.477], [1.636, 7.568, 6.231], [7.541, 6.793, 12.328], [5.764, 4.244, 8.404], [7.836, 2.87, 9.89], [4.825, 2.013, 11.661], [8.265, 1.59, 6.34], [4.085, 8.283, 9.164], [0.535, 6.758, 10.576], [4.661, 2.917, 10.311], [7.789, 0.096, 10.065], [0.289, 7.352, 5.304], [3.415, 0.221, 6.165], [9.834, 5.864, 11.198], [2.772, 8.856, 9.927], [9.588, 9.929, 8.168], [8.176, 4.2, 12.536], [5.079, 0.468, 11.24], [8.327, 8.47, 14.31], [7.849, 1.303, 7.918], [10.303, 8.498, 8.218], [2.657, 5.803, 8.478], [1.447, 5.904, 9.553], [7.112, 9.356, 7.536], [8.732, 4.411, 6.331], [4.313, 8.902, 7.715], [8.168, 8.371, 5.303], [0.962, 1.733, 9.417], [1.569, 9.984, 12.193], [10.41, 8.023, 9.761], [4.19, 2.051, 7.854], [7.878, 3.098, 5.838], [4.171, 10.449, 17.193], [0.902, 0.614, 15.118], [4.077, 0.735, 19.068], [0.215, 6.521, 16.683], [0.708, 4.388, 22.696], [9.513, 1.389, 16.672], [4.21, 4.388, 22.696], [0.709, 9.637, 22.697], [9.461, 1.978, 20.687], [4.224, 6.187, 19.038], [2.206, 4.3, 12.594], [7.709, 9.636, 22.696], [7.278, 2.03, 16.649], [4.458, 7.64, 15.736], [9.228, 7.426, 18.47], [4.211, 9.636, 22.696], [2.465, 7.24, 18.494], [5.96, 9.954, 20.877], [5.958, 1.981, 20.687], [9.461, 9.953, 20.876], [8.322, 6.999, 16.625], [5.753, 6.291, 16.877], [0.633, 4.639, 17.191], [2.459, 8.486, 22.267], [4.206, 7.196, 22.634], [2.554, 1.172, 17.025], [9.46, 3.237, 22.269], [0.759, 6.243, 19.011], [4.21, 5.821, 21.166], [7.712, 4.387, 22.697], [7.712, 7.195, 22.637], [4.211, 1.947, 22.644], [0.809, 10.31, 17.018], [2.459, 4.706, 20.878], [4.362, 3.464, 18.828], [9.974, 6.377, 14.124], [9.461, 4.701, 20.874], [5.96, 3.236, 22.27], [9.461, 8.486, 22.268], [2.231, 9.08, 17.86], [0.71, 7.195, 22.641], [4.211, 0.574, 21.171], [2.454, 7.232, 20.683], [3.688, 9.428, 15.424], [0.711, 1.946, 22.642], [4.328, 4.475, 14.88], [4.462, 4.728, 17.284], [10.286, 2.16, 14.849], [2.462, 1.984, 20.689], [3.114, 6.483, 16.743], [9.65, 2.258, 18.603], [2.46, 3.238, 22.271], [4.904, 8.584, 17.586], [0.84, 3.376, 18.856], [2.692, 2.404, 18.626], [5.961, 4.704, 20.879], [5.961, 7.229, 20.685], [6.173, 7.339, 18.6], [7.666, 8.578, 18.867], [4.793, 5.473, 12.202], [7.7, 5.962, 19.025], [7.711, 0.571, 21.169], [0.709, 5.823, 21.167], [0.582, 0.758, 18.89], [5.817, 0.805, 16.469], [7.71, 1.945, 22.639], [0.711, 0.574, 21.17], [9.917, 8.958, 17.401], [7.712, 5.82, 21.167], [9.463, 7.229, 20.685], [5.96, 8.486, 22.267], [2.461, 9.958, 20.88], [5.811, 6.438, 10.92], [3.054, 6.776, 14.057], [0.114, 0.506, 12.163], [0.599, 3.771, 15.391], [9.232, 3.909, 17.462], [6.07, 2.848, 19.109], [6.261, 3.653, 16.946], [1.195, 7.261, 13.733], [7.67, 1.751, 18.603], [9.689, 7.538, 15.397], [2.198, 10.049, 14.242], [2.579, 3.976, 17.175], [7.621, 5.142, 17.172], [3.606, 5.203, 13.457], [0.627, 8.604, 15.087], [0.666, 2.185, 12.914], [5.858, 7.4, 14.317]]}, "structure_after_r2SCAN": {"cell_angstrom": [10.5, 10.5, 28.0], "elements": "Si O Si O O O O O O Si O O O O Si Si O Si O Si O O O O Si O Si Si O O Si O O Si Si Si O O O Si O Si O O O Si Si Si Si O O O O O O O O O O O Si Si O O Si O O Si O O O O Hf O O O O O O O O O O O Hf Hf Hf O Hf O O O O O Hf Hf O O Hf O Hf O O O Hf O O O O Hf Hf O O Hf O O O O Hf Hf O O Hf Hf O O Hf O O Hf O O O Hf Hf O O O Hf O Hf O Hf O Li O Li O O Li O Li O W Li O Li W O O O", "tags": "11101010110010101110000110000110000010011010110111100110111000100001110011112122211211121222111221212222121122212221211121121112211112211221222211111111111111111", "positions_angstrom": [[5.235, 9.445, 11.552], [10.091, 1.201, 10.21], [2.384, 8.886, 11.479], [9.895, 1.526, 6.231], [7.917, 2.567, 14.438], [2.95, 8.216, 5.509], [3.873, 8.83, 12.182], [3.954, 6.67, 8.934], [5.967, 2.613, 12.536], [8.51, 1.53, 10.486], [7.539, 0.433, 5.463], [5.524, 9.154, 5.434], [1.531, 7.438, 11.661], [8.316, 4.594, 7.875], [7.087, 8.018, 13.381], [4.426, 3.384, 8.757], [3.398, 2.138, 12.53], [7.297, 4.225, 9.075], [1.824, 2.467, 10.533], [0.412, 2.685, 6.774], [1.203, 8.597, 7.42], [1.874, 0.763, 8.399], [1.94, 2.366, 6.358], [7.39, 5.407, 10.208], [8.306, 5.619, 11.606], [10.326, 4.081, 6.209], [7.068, 9.426, 5.904], [8.041, 10.284, 8.504], [0.317, 2.795, 8.403], [5.383, 8.527, 10.152], [1.927, 2.756, 12.141], [9.375, 7.399, 7.455], [2.1, 6.208, 7.003], [9.219, 7.242, 5.837], [4.06, 9.236, 6.164], [2.875, 1.327, 7.209], [8.374, 1.659, 12.094], [3.12, 4.274, 8.429], [8.546, 5.795, 5.512], [7.521, 2.823, 12.894], [6.553, 9.254, 12.426], [1.636, 7.568, 6.231], [7.567, 6.905, 12.223], [5.764, 4.244, 8.404], [7.802, 2.879, 9.881], [4.744, 2.028, 11.639], [8.265, 1.59, 6.34], [4.098, 8.277, 9.162], [0.536, 6.781, 10.547], [4.61, 2.93, 10.298], [7.776, 0.103, 10.058], [0.289, 7.352, 5.304], [3.415, 0.221, 6.165], [9.85, 5.872, 11.163], [2.774, 8.856, 9.872], [9.588, 9.929, 8.168], [8.114, 4.268, 12.456], [5.037, 0.506, 11.181], [8.285, 8.477, 14.33], [7.849, 1.303, 7.918], [10.303, 8.498, 8.218], [2.657, 5.803, 8.478], [1.433, 5.917, 9.524], [7.112, 9.356, 7.536], [8.732, 4.411, 6.331], [4.313, 8.902, 7.715], [8.168, 8.371, 5.303], [0.939, 1.721, 9.422], [1.572, 10.094, 12.017], [10.385, 8.037, 9.753], [4.19, 2.051, 7.854], [7.878, 3.098, 5.838], [3.851, 10.809, 16.908], [0.526, 0.559, 14.896], [3.734, 1.095, 18.79], [0.705, 6.717, 16.226], [0.344, 4.734, 22.452], [9.308, 1.482, 16.529], [3.845, 4.735, 22.452], [0.344, 9.984, 22.453], [9.096, 2.325, 20.443], [3.844, 6.561, 18.754], [2.187, 4.374, 12.448], [7.345, 9.982, 22.452], [6.986, 2.382, 16.463], [4.421, 8.034, 15.494], [8.93, 7.726, 18.283], [3.846, 9.983, 22.452], [2.072, 7.41, 18.025], [5.596, 10.3, 20.633], [5.593, 2.327, 20.443], [9.096, 10.3, 20.632], [8.711, 6.673, 16.538], [5.643, 6.624, 16.734], [0.157, 4.909, 17.001], [2.094, 8.833, 22.023], [3.842, 7.543, 22.39], [2.159, 1.521, 16.789], [9.096, 3.583, 22.025], [0.289, 6.528, 18.714], [3.846, 6.168, 20.922], [7.347, 4.734, 22.453], [7.348, 7.542, 22.393], [3.846, 2.293, 22.399], [0.518, 10.58, 16.893], [2.095, 5.052, 20.634], [4.053, 3.793, 18.577], [9.802, 6.279, 13.973], [9.096, 5.047, 20.63], [5.596, 3.583, 22.026], [9.096, 8.832, 22.024], [2.018, 9.32, 17.585], [0.345, 7.541, 22.396], [3.847, 0.921, 20.927], [2.089, 7.579, 20.439], [3.494, 9.739, 15.133], [0.346, 2.292, 22.398], [4.195, 4.546, 14.821], [4.203, 5.094, 17.074], [10.065, 2.27, 14.742], [2.097, 2.33, 20.444], [3.128, 6.899, 16.37], [9.298, 2.434, 18.394], [2.095, 3.585, 22.027], [4.835, 9.056, 17.243], [0.43, 3.623, 18.596], [2.366, 2.781, 18.398], [5.596, 5.051, 20.634], [5.596, 7.576, 20.441], [5.849, 7.741, 18.398], [7.414, 8.93, 18.388], [4.923, 5.389, 12.104], [7.376, 6.363, 18.809], [7.346, 0.918, 20.925], [0.345, 6.17, 20.923], [0.218, 0.948, 18.734], [5.437, 1.277, 16.202], [7.345, 2.292, 22.395], [0.347, 0.92, 20.926], [9.879, 8.936, 16.912], [7.348, 6.167, 20.923], [9.098, 7.576, 20.441], [5.595, 8.833, 22.022], [2.096, 10.304, 20.635], [5.866, 6.508, 10.928], [3.097, 6.818, 13.756], [0.1, 0.449, 12.476], [0.409, 3.833, 15.338], [8.764, 3.964, 17.153], [5.7, 3.052, 18.82], [5.993, 3.982, 16.841], [1.188, 6.932, 13.509], [7.32, 1.907, 18.4], [9.836, 7.549, 15.164], [1.88, 9.94, 14.134], [2.21, 4.558, 17.14], [7.336, 5.387, 17.034], [3.64, 5.225, 13.293], [0.634, 8.524, 14.4], [0.593, 2.303, 12.874], [5.801, 7.478, 14.122]]}, "run_times": ["melt and quench of 2 cells with the learned potential PET-MAD, 64 runs (161 atoms): 2,930 to 5,419 s each on 4 vCPUs (AMD EPYC, Intel Xeon).", "r²SCAN relaxation, 127 runs (161 atoms): 95 to 744 s each on 16 vCPUs (AMD EPYC, Intel Xeon).", "HSE06 single point, 4 runs (161 atoms): 447 to 603 s each on 16 vCPUs (AMD EPYC, Intel Xeon)."]}